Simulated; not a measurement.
{"material": "amorphous La₀.₈Be₀.₂O₁.₀₂N₀.₂₅ on monolayer WS₂", "family": "amorphous insulators on monolayer channels", "design": {"channel": "WS2", "host": "La", "guest": "Be", "share": 0.2, "nitrogen": 0.2}, "what": "one periodic stack of amorphous La₀.₈Be₀.₂O₁.₀₂N₀.₂₅ and monolayer WS₂, with two interfaces", "formula": "Be10La39W12H8N13O53S24", "method": "A stack is periodic, with one perfect trigonal prismatic sheet of 12 formula units between the two faces of a film of the insulator. The film was melted and quenched alone by the learned potential PET-MAD, with every mass set to 25 u, and four hydrogens on each face, which extra anions balance (two H₂O in an oxide). Restraints kept it within 21 Å, the anions apart, and each hydrogen on an anion near its face. That potential, with D3's dispersion, laid the sheet on the film and set the stack's height. Then r²SCAN+rVV10 relaxed its atoms for up to about eight steps at Γ, and r²SCAN at one other k-point lined up the sheet and the film's middle by the potentials at their atoms. The insulator's edges are medians over 6 cells of the glass alone, which PET-MAD quenched and r²SCAN relaxed. They are from PBE0 with 1/ε∞ of exact exchange, in one snapshot of PET-MAD's zero-point and 300 K vibrations. The sheet is cut from the 2H crystal, as r²SCAN+rVV10 relaxes that. Its edges are the free sheet's in HSE06, each moved as spin–orbit coupling moves r²SCAN's. The code is our DFT code, but for the crystal, the spin–orbit shifts and the glass's ε∞, which are VASP's.", "check_against_measurements": {"summary": "This method failed its check, against 20 barriers for holes by photoemission on MoS₂ and WS₂ of one or more layers. A change of insulator was 1.31 eV off (root mean square), where 0.5 was allowed and predicting no change gives 1.28. The values were 1.0 eV off, and the worst, one each of TiO₂ and ZnO, 2.5 eV. Three changes of channel on silica were 0.95 eV off, against 0.57. Six conduction edges by internal photoemission were from 0.4 eV too low to 1.4 eV too high. These figures are from before hydrogen was tethered to the anions in the melt. The channel's gap, which the barrier for electrons subtracts, is unchecked, as are the density, the permittivity and the bonds.", "properties": {}}, "caveats": ["The barriers rest on the dipoles of the film's faces, which the potential and the assumed amount of hydrogen set, and the standard errors leave that out. The potential feels no long-range field, and nothing keeps a film unpolarised. So a stack's barriers are for the film's middle, between faces whose own can differ by 2 eV. An insulator that is grown on a sheet may meet it quite differently, and its screening of the sheet's gap isn't included.", "A stack has a gap if r²SCAN gives it over 0.3 eV at its one k-point. The others are averaged in, and the mean is unsound if they are the majority.", "By our own rule, a cell is partly crystallised if its cations' strongest Bragg peak is over half a perfect crystal's. Glassy ones have 0.15 to 0.4 of it, and some lie between.", "The hybrid's gaps of these glasses can miss those of real films by about 2 eV either way. Silica's is 9.9 eV against a measured 8.9 (Afanas'ev and Stesmans, 2000).", "The quick quench leaves defects in some films, such as molecules of water, or silicon with under four anions."], "this_stack": {"electron_barrier_ev": null, "hole_barrier_ev": null, "r2scan_gap_at_one_k_point_ev": 0.298}, "mean_of_all_stacks": {"electron_barrier_ev": null, "hole_barrier_ev": null, "percent_with_a_gap": 6.25}, "partly_crystallised": false, "strongest_bragg_peak_of_the_cations": 0.265, "closest_pair_across_without_hydrogen": {"atoms": "S–N", "angstrom": 2.8}, "hydrogens_on_no_anion": 0, "oxygens_with_two_or_more_hydrogens": 0, "quench_ps": 15.6, "structure_from_learned_potential": {"lattice_angstrom": [[10.97, 0.0, 0.0], [-5.485, 9.5, 0.0], [0.0, 0.0, 25.375]], "sites_fractional": [["W", 0.1709, 0.6682, 0.0514], ["S", 0.8422, 0.3376, 0.9892], ["S", 0.8363, 0.3355, 0.1108], ["W", 0.3382, 0.0012, 0.0485], ["S", 0.007, 0.6692, 0.9886], ["S", 0.0044, 0.6703, 0.1122], ["W", 0.1741, 0.17, 0.049], ["S", 0.8372, 0.834, 0.9874], ["S", 0.8389, 0.8362, 0.1103], ["W", 0.3386, 0.5007, 0.0513], ["S", 0.0051, 0.1696, 0.9876], ["S", 0.0064, 0.1655, 0.1096], ["W", 0.506, 0.8354, 0.0506], ["S", 0.1724, 0.5018, 0.9898], ["S", 0.1712, 0.501, 0.1131], ["W", 0.506, 0.3366, 0.0487], ["S", 0.1701, 0.0019, 0.9879], ["S", 0.1735, 0.003, 0.1102], ["W", 0.6709, 0.6674, 0.0499], ["S", 0.3395, 0.3372, 0.9876], ["S", 0.3394, 0.3332, 0.112], ["W", 0.8376, 0.0016, 0.0485], ["S", 0.5027, 0.6666, 0.9894], ["S", 0.5061, 0.6697, 0.1124], ["W", 0.6726, 0.1684, 0.0489], ["S", 0.3386, 0.8316, 0.9892], ["S", 0.3395, 0.8385, 0.1118], ["W", 0.8393, 0.5042, 0.0501], ["S", 0.5057, 0.1681, 0.9868], ["S", 0.5047, 0.1682, 0.1081], ["W", 0.0051, 0.8348, 0.0495], ["S", 0.6734, 0.5033, 0.9874], ["S", 0.671, 0.5015, 0.1115], ["W", 0.0059, 0.3352, 0.0505], ["S", 0.6705, 0.0012, 0.9878], ["S", 0.6735, 0.0041, 0.1113], ["O", 0.9116, 0.6604, 0.6356], ["O", 0.1857, 0.3213, 0.8715], ["O", 0.7729, 0.7924, 0.2669], ["O", 0.3692, 0.1819, 0.3256], ["N", 0.506, 0.17, 0.2295], ["Be", 0.7146, 0.4639, 0.3521], ["La", 0.7439, 0.2596, 0.2672], ["O", 0.3961, 0.5173, 0.2927], ["O", 0.6813, 0.8137, 0.7606], ["O", 0.6026, 0.0591, 0.4358], ["O", 0.4879, 0.2449, 0.4955], ["N", 0.3496, 0.8146, 0.8021], ["O", 0.981, 0.4588, 0.2874], ["Be", 0.3839, 0.9559, 0.7743], ["N", 0.0172, 0.9662, 0.8322], ["La", 0.7185, 0.1833, 0.5129], ["O", 0.2857, 0.9561, 0.6367], ["La", 0.5578, 0.7811, 0.2845], ["La", 0.754, 0.0588, 0.7434], ["Be", 0.2653, 0.4084, 0.8196], ["O", 0.8333, 0.429, 0.5451], ["N", 0.3852, 0.4109, 0.5239], ["N", 0.1422, 0.1725, 0.2599], ["N", 0.312, 0.771, 0.2573], ["N", 0.447, 0.5328, 0.8218], ["La", 0.621, 0.8395, 0.5777], ["O", 0.5422, 0.8113, 0.8829], ["O", 0.8109, 0.8616, 0.6307], ["La", 0.4914, 0.1928, 0.4037], ["O", 0.3008, 0.5538, 0.6823], ["O", 0.0378, 0.8693, 0.2175], ["La", 0.6228, 0.455, 0.5527], ["O", 0.0996, 0.0314, 0.5497], ["Be", 0.4552, 0.1804, 0.7616], ["O", 0.7299, 0.27, 0.8778], ["O", 0.5566, 0.5017, 0.6428], ["Be", 0.9961, 0.0317, 0.7823], ["O", 0.5177, 0.9982, 0.5607], ["Be", 0.3794, 0.3007, 0.4832], ["O", 0.1924, 0.4936, 0.7994], ["O", 0.0892, 0.4515, 0.5959], ["La", 0.8715, 0.4223, 0.6398], ["O", 0.4761, 0.6327, 0.4565], ["La", 0.2573, 0.9773, 0.2525], ["N", 0.821, 0.0514, 0.5381], ["O", 0.27, 0.3072, 0.7726], ["O", 0.8663, 0.6036, 0.3665], ["O", 0.7186, 0.454, 0.7082], ["N", 0.4951, 0.2931, 0.8102], ["La", 0.9048, 0.6843, 0.276], ["La", 0.7598, 0.0396, 0.3799], ["La", 0.0841, 0.7964, 0.4121], ["La", 0.306, 0.6514, 0.8708], ["O", 0.1282, 0.3395, 0.3524], ["La", 0.7616, 0.6945, 0.6998], ["N", 0.5756, 0.8082, 0.3728], ["La", 0.4626, 0.3495, 0.2598], ["O", 0.2847, 0.9466, 0.8827], ["Be", 0.0181, 0.7043, 0.6828], ["La", 0.9375, 0.7903, 0.5599], ["O", 0.7948, 0.1778, 0.6584], ["O", 0.0319, 0.5603, 0.8669], ["La", 0.5515, 0.014, 0.8654], ["La", 0.3227, 0.4369, 0.6104], ["La", 0.9427, 0.1029, 0.6199], ["O", 0.1557, 0.7616, 0.5486], ["La", 0.5281, 0.0805, 0.6546], ["O", 0.6956, 0.6961, 0.5304], ["La", 0.1035, 0.3631, 0.7239], ["La", 0.1471, 0.3935, 0.2618], ["La", 0.0296, 0.1385, 0.4821], ["O", 0.9132, 0.6944, 0.4763], ["N", 0.175, 0.6369, 0.4226], ["O", 0.7384, 0.0428, 0.2896], ["Be", 0.5756, 0.3737, 0.6713], ["O", 0.7729, 0.0511, 0.8374], ["La", 0.2604, 0.7175, 0.6263], ["La", 0.0636, 0.5306, 0.5129], ["O", 0.4498, 0.2285, 0.7011], ["La", 0.3727, 0.4791, 0.3863], ["La", 0.4191, 0.8124, 0.4428], ["N", 0.9803, 0.0933, 0.7311], ["O", 0.1699, 0.2402, 0.6511], ["O", 0.289, 0.0252, 0.7731], ["O", 0.0215, 0.8161, 0.7191], ["O", 0.2875, 0.2481, 0.4316], ["O", 0.9219, 0.2358, 0.2132], ["La", 0.7298, 0.7052, 0.4321], ["La", 0.1353, 0.1162, 0.3507], ["La", 0.0774, 0.79, 0.8072], ["O", 0.8229, 0.6571, 0.8065], ["O", 0.7226, 0.3063, 0.3609], ["La", 0.7394, 0.4155, 0.797], ["La", 0.7503, 0.8139, 0.8465], ["Be", 0.4179, 0.5672, 0.5106], ["O", 0.0789, 0.6089, 0.691], ["O", 0.5854, 0.463, 0.3868], ["La", 0.9275, 0.0061, 0.224], ["O", 0.5023, 0.85, 0.6662], ["Be", 0.4297, 0.3868, 0.7914], ["La", 0.3087, 0.0094, 0.538], ["La", 0.4328, 0.6968, 0.747], ["O", 0.3841, 0.6554, 0.5517], ["O", 0.3073, 0.9626, 0.4458], ["N", 0.9281, 0.9717, 0.4141], ["O", 0.1087, 0.8853, 0.3257], ["La", 0.9623, 0.2908, 0.8576], ["O", 0.5383, 0.0818, 0.7625], ["La", 0.1961, 0.0695, 0.6956], ["La", 0.9803, 0.4385, 0.3795], ["O", 0.6909, 0.4572, 0.286], ["O", 0.9417, 0.2987, 0.4605], ["La", 0.2566, 0.152, 0.8543], ["O", 0.6179, 0.3046, 0.619], ["O", 0.8893, 0.3057, 0.7744], ["H", 0.9269, 0.2719, 0.1782], ["H", 0.5209, 0.1267, 0.1962], ["H", 0.273, 0.7237, 0.2217], ["H", 0.2397, 0.7067, 0.2846], ["H", 0.5032, 0.5336, 0.854], ["H", 0.7042, 0.31, 0.9065], ["H", 0.9915, 0.5729, 0.8988], ["H", 0.2554, 0.9351, 0.9189]]}, "structure_after_r2scan": {"lattice_angstrom": [[10.97, 0.0, 0.0], [-5.485, 9.5, 0.0], [0.0, 0.0, 25.375]], "sites_fractional": [["W", 0.2237, 0.7102, 0.053], ["S", 0.8928, 0.3769, 0.9904], ["S", 0.8898, 0.3785, 0.1125], ["W", 0.3929, 0.0451, 0.0525], ["S", 0.0594, 0.7113, 0.99], ["S", 0.0574, 0.711, 0.1145], ["W", 0.226, 0.2113, 0.0525], ["S", 0.8904, 0.875, 0.9895], ["S", 0.8913, 0.8759, 0.1127], ["W", 0.3923, 0.5427, 0.0534], ["S", 0.0584, 0.2098, 0.9901], ["S", 0.0589, 0.2081, 0.1137], ["W", 0.5588, 0.8759, 0.0523], ["S", 0.2256, 0.5431, 0.9917], ["S", 0.2237, 0.5425, 0.1151], ["W", 0.5579, 0.3753, 0.0523], ["S", 0.2259, 0.0462, 0.9908], ["S", 0.2253, 0.0434, 0.1146], ["W", 0.7234, 0.7089, 0.0524], ["S", 0.3922, 0.3774, 0.9905], ["S", 0.3924, 0.3755, 0.1155], ["W", 0.8911, 0.0428, 0.0513], ["S", 0.5572, 0.7083, 0.9911], ["S", 0.5588, 0.7105, 0.1152], ["W", 0.7225, 0.2093, 0.0511], ["S", 0.3927, 0.8766, 0.9912], ["S", 0.3923, 0.8774, 0.1145], ["W", 0.8926, 0.5455, 0.0515], ["S", 0.5558, 0.2093, 0.9892], ["S", 0.5587, 0.2107, 0.1139], ["W", 0.0586, 0.8766, 0.052], ["S", 0.724, 0.543, 0.9899], ["S", 0.7256, 0.5433, 0.1143], ["W", 0.0585, 0.3755, 0.0524], ["S", 0.7233, 0.0421, 0.9894], ["S", 0.7244, 0.043, 0.1136], ["O", 0.9005, 0.6529, 0.6348], ["O", 0.1796, 0.3128, 0.8733], ["O", 0.7454, 0.7713, 0.2648], ["O", 0.339, 0.1387, 0.3243], ["N", 0.4819, 0.1686, 0.2203], ["Be", 0.6941, 0.4387, 0.3472], ["La", 0.7288, 0.2475, 0.2622], ["O", 0.3704, 0.5036, 0.2933], ["O", 0.6727, 0.8008, 0.7596], ["O", 0.5827, 0.0501, 0.4387], ["O", 0.4714, 0.2334, 0.4947], ["N", 0.3539, 0.8086, 0.8011], ["O", 0.9611, 0.4392, 0.285], ["Be", 0.3813, 0.9492, 0.7738], ["N", 0.0078, 0.9569, 0.8321], ["La", 0.699, 0.1741, 0.5154], ["O", 0.2688, 0.9455, 0.6367], ["La", 0.5323, 0.7663, 0.2849], ["La", 0.7408, 0.0452, 0.7399], ["Be", 0.2589, 0.4002, 0.8208], ["O", 0.8244, 0.4284, 0.5447], ["N", 0.3672, 0.4012, 0.5195], ["N", 0.1133, 0.1491, 0.2626], ["N", 0.3013, 0.7721, 0.2497], ["N", 0.4403, 0.527, 0.8236], ["La", 0.6101, 0.8317, 0.5778], ["O", 0.5297, 0.8082, 0.891], ["O", 0.8019, 0.8603, 0.6307], ["La", 0.4667, 0.1715, 0.4028], ["O", 0.288, 0.5457, 0.6783], ["O", 0.0142, 0.8557, 0.2126], ["La", 0.6101, 0.447, 0.5503], ["O", 0.0831, 0.0218, 0.5479], ["Be", 0.4469, 0.1721, 0.7626], ["O", 0.7348, 0.2647, 0.8816], ["O", 0.5444, 0.4936, 0.6419], ["Be", 0.9824, 0.0248, 0.7836], ["O", 0.4947, 0.9814, 0.5615], ["Be", 0.3604, 0.2853, 0.482], ["O", 0.1826, 0.4818, 0.7993], ["O", 0.0551, 0.3929, 0.5957], ["La", 0.857, 0.4113, 0.6389], ["O", 0.4679, 0.628, 0.4556], ["La", 0.2315, 0.9713, 0.2508], ["N", 0.8015, 0.0388, 0.5371], ["O", 0.2651, 0.2986, 0.7753], ["O", 0.8388, 0.5774, 0.3658], ["O", 0.7063, 0.446, 0.7081], ["N", 0.4859, 0.2816, 0.8137], ["La", 0.8856, 0.6701, 0.276], ["La", 0.7333, 0.037, 0.3776], ["La", 0.0661, 0.7726, 0.4111], ["La", 0.2953, 0.6471, 0.8686], ["O", 0.1055, 0.3212, 0.3539], ["La", 0.751, 0.6864, 0.6964], ["N", 0.5512, 0.8067, 0.3718], ["La", 0.4508, 0.3404, 0.2729], ["O", 0.2638, 0.9163, 0.885], ["Be", 0.0066, 0.6935, 0.6819], ["La", 0.9215, 0.7803, 0.5587], ["O", 0.7759, 0.165, 0.6559], ["O", 0.0254, 0.5487, 0.8685], ["La", 0.5474, 0.01, 0.8641], ["La", 0.3084, 0.4236, 0.6081], ["La", 0.938, 0.1092, 0.6165], ["O", 0.1406, 0.748, 0.5466], ["La", 0.5138, 0.0742, 0.6544], ["O", 0.6756, 0.6844, 0.5309], ["La", 0.0942, 0.355, 0.7222], ["La", 0.128, 0.3741, 0.2641], ["La", 0.0016, 0.1229, 0.4811], ["O", 0.8944, 0.6964, 0.4731], ["N", 0.1552, 0.6127, 0.4242], ["O", 0.7167, 0.0279, 0.2843], ["Be", 0.5635, 0.3661, 0.6708], ["O", 0.7603, 0.0376, 0.8361], ["La", 0.2533, 0.7175, 0.6252], ["La", 0.056, 0.512, 0.5144], ["O", 0.4406, 0.2214, 0.7026], ["La", 0.3458, 0.4637, 0.3897], ["La", 0.4012, 0.8017, 0.4455], ["N", 0.9719, 0.0922, 0.733], ["O", 0.166, 0.2258, 0.651], ["O", 0.2838, 0.0147, 0.7748], ["O", 0.0076, 0.801, 0.7202], ["O", 0.2685, 0.2295, 0.4304], ["O", 0.9054, 0.2215, 0.2079], ["La", 0.7168, 0.7106, 0.4297], ["La", 0.1081, 0.092, 0.3536], ["La", 0.0644, 0.778, 0.8077], ["O", 0.8143, 0.6435, 0.8143], ["O", 0.6985, 0.2815, 0.3552], ["La", 0.7296, 0.4044, 0.796], ["La", 0.7352, 0.7994, 0.845], ["Be", 0.4047, 0.5596, 0.509], ["O", 0.0676, 0.5972, 0.6878], ["O", 0.5451, 0.4248, 0.3698], ["La", 0.898, 0.9897, 0.2263], ["O", 0.4912, 0.8434, 0.668], ["Be", 0.4242, 0.3797, 0.7945], ["La", 0.2901, 0.9995, 0.5371], ["La", 0.4254, 0.6831, 0.7436], ["O", 0.3607, 0.6416, 0.5495], ["O", 0.2835, 0.9473, 0.4438], ["N", 0.8963, 0.9596, 0.4114], ["O", 0.0775, 0.8612, 0.3234], ["La", 0.956, 0.2792, 0.8523], ["O", 0.5334, 0.0788, 0.763], ["La", 0.1831, 0.0586, 0.6982], ["La", 0.9579, 0.4195, 0.3794], ["O", 0.6854, 0.4417, 0.2796], ["O", 0.917, 0.2854, 0.4601], ["La", 0.2472, 0.1393, 0.8541], ["O", 0.6048, 0.2967, 0.6176], ["O", 0.877, 0.299, 0.7712], ["H", 0.9276, 0.2856, 0.1788], ["H", 0.4828, 0.0856, 0.2014], ["H", 0.2743, 0.7266, 0.2132], ["H", 0.2244, 0.7, 0.2742], ["H", 0.4929, 0.5273, 0.8571], ["H", 0.7038, 0.3107, 0.9061], ["H", 0.9716, 0.5551, 0.8974], ["H", 0.2213, 0.8987, 0.9195]]}, "definitions": "The barrier for holes is the channel's valence edge less the insulator's, and that for electrons is the insulator's conduction edge less the channel's. By our own rule, the glass's valence edge passes over one filled level for every 20 anions, which in oxides usually puts it 0.2 to 0.7 eV under the highest, and with nitrogen can put it further. Its conduction edge passes over up to as many empty levels that are spread over fewer than ten atoms.", "notes_on_the_results": {"why_null": "Most of this design's stacks have no gap, so charge can cross their interfaces and pin the line-up. The mean barriers are left null, as are those of each stack with no gap."}, "run_times": ["r²SCAN and HSE06 on the channel in our DFT code, 2 runs (3 to 12 atoms): 22 to 28 s each on 16 vCPUs (AMD EPYC, Intel Xeon).", "melt, quench and vibrations of the glass with PET-MAD, 6 runs (100 atoms): 1,671 to 2,107 s each on 4 vCPUs (AMD EPYC).", "r²SCAN relaxation of the glass in our DFT code, 6 runs (100 atoms): 109 to 633 s each on 16 vCPUs (AMD EPYC).", "levels of the glass in our DFT code, once with HSE06 and twice with dielectric-dependent PBE0, 6 runs (100 atoms): 277 to 577 s each on 16 vCPUs (AMD EPYC).", "melt and quench of the film with PET-MAD, 16 runs (123 atoms): 926 to 7,064 s each on 4 vCPUs (AMD EPYC, Intel Xeon).", "relaxation of the sheet on the film with PET-MAD and D3, 16 runs (159 atoms): 321 to 2,666 s each on 4 vCPUs (AMD EPYC, Intel Xeon).", "r²SCAN+rVV10 relaxation of the stack in our DFT code, 16 runs (159 atoms): 98 to 328 s each on 16 vCPUs (AMD EPYC, Intel Xeon)."]}